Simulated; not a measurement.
{"formula": "Bi2I4O13", "space_group": "P2_12_12_1", "property": "relaxed structure and ground state", "method": {"name": "optB88-vdW", "program": "VASP 6.6.1", "in_general": "The crystal is relaxed with density functional theory in VASP, a plane-wave PAW code, using optB88-vdW, a nonlocal van der Waals functional, with spin. DFT starts from a learned potential's guess (PET-MAD or PET-OMat) where that lies near the starting structure, and from the starting structure too where the guess goes far. A few collinear magnetic orders are tried wherever a moment survives, and the relaxation keeps the starting symmetry unless such an order lowers it. All this is at 0 K, for perfectly ordered crystals, without zero-point energy, spin–orbit coupling or a Hubbard U. VASP gives the energies, forces and stresses, and our own optimiser moves the atoms and the cell, with the stress corrected for the finite cutoff.", "caveats": ["Spin–orbit coupling, which is left out, may narrow this gap. In our tests on 266 insulators with bismuth, pooled over methods from PBE and r²SCAN to hybrids and G₀W₀, it took 0.45 eV off the gap in the median, and up to 1.7."]}, "structure": {"cell": {"a": 5.701, "b": 12.406, "c": 16.978}, "sites": [["Bi", "4a", 0.218, 0.1536, 0.1754], ["Bi", "4a", 0.237, 0.5113, 0.2012], ["I", "4a", 0.063, 0.1409, 0.9702], ["I", "4a", 0.1241, 0.5476, 0.9285], ["I", "4a", 0.1913, 0.8286, 0.2359], ["I", "4a", 0.2384, 0.832, 0.9128], ["O", "4a", 0.0212, 0.0687, 0.3998], ["O", "4a", 0.0392, 0.5053, 0.558], ["O", "4a", 0.0456, 0.6301, 0.4248], ["O", "4a", 0.0639, 0.1674, 0.5559], ["O", "4a", 0.0745, 0.5364, 0.8208], ["O", "4a", 0.0885, 0.9409, 0.5493], ["O", "4a", 0.084, 0.3315, 0.2017], ["O", "4a", 0.0893, 0.8437, 0.8154], ["O", "4a", 0.092, 0.2918, 0.3927], ["O", "4a", 0.0937, 0.9844, 0.2236], ["O", "4a", 0.0949, 0.1533, 0.8155], ["O", "4a", 0.1369, 0.6673, 0.2627], ["O", "4a", 0.1999, 0.7165, 0.5589]], "relaxed_in": "optB88-vdW", "starting_structure": "a measured one from the Crystallography Open Database", "before_relaxation": {"space_group": "P2_12_12_1", "cell": {"a": 5.683, "b": 12.394, "c": 16.849}, "sites": [["Bi", "4a", 0.216, 0.1559, 0.175], ["Bi", "4a", 0.2277, 0.5123, 0.2027], ["I", "4a", 0.0604, 0.1405, 0.97], ["I", "4a", 0.1202, 0.547, 0.9276], ["I", "4a", 0.1887, 0.8279, 0.2353], ["I", "4a", 0.236, 0.8325, 0.9115], ["O", "4a", 0.0286, 0.0683, 0.3987], ["O", "4a", 0.0369, 0.5066, 0.5579], ["O", "4a", 0.0416, 0.632, 0.4238], ["O", "4a", 0.0634, 0.1642, 0.5576], ["O", "4a", 0.0818, 0.537, 0.8196], ["O", "4a", 0.0861, 0.9418, 0.5498], ["O", "4a", 0.0867, 0.3312, 0.2025], ["O", "4a", 0.0867, 0.8439, 0.8164], ["O", "4a", 0.0963, 0.2881, 0.3918], ["O", "4a", 0.0968, 0.9816, 0.2249], ["O", "4a", 0.1012, 0.1552, 0.8149], ["O", "4a", 0.1296, 0.6646, 0.2623], ["O", "4a", 0.1964, 0.7158, 0.5593]]}}, "values": {"volume_Å3_per_atom": 15.8, "density_g_per_cm3": 6.27, "formation_energy_eV_per_atom": -0.733, "band_gap_eV": 2.87, "least_direct_gap_eV": 2.87, "magnetic_order": "none"}, "measured": ["Measured at 163 K: a = 5.683 Å, b = 12.394 Å and c = 16.849 Å (Cao et al., Inorganic Chemistry, 2011; COD 4327180). The relaxed volume is 1.2% larger. In the measured cell, the relaxed fractional coordinates put every atom within 0.06 Å of its measured place."], "notes_on_the_results": {"notes": ["Relaxed Bi₂I₄O₁₃: space group P2_12_12_1, 76 atoms in the primitive cell, 15.80 Å³ per atom, 6.27 g/cm³", "Neighbours: Bi1 has 7 O at 2.29 to 2.68 Å [1 more O at 3.11 Å]. Bi2 has 8 O (5 at 2.27 to 2.40 and 3 at 2.71 to 2.90 Å). I1, I2 and I4 have 3 O at 1.83 to 1.89 Å [IO₃ trigonal pyramid]. I3 has 4 O at 1.83 to 2.08 Å. O1, O3 and O5 have 1 I at 1.86 to 1.89 Å and 1 Bi at 2.29 to 2.37 Å (I–O–Bi 118 to 142°). O2, O6, O11 and O13 have 1 I at 1.83 to 1.84 Å and 1 Bi at 2.59 to 2.90 Å (I–O–Bi 115 to 132°). O4 and O9 have 1 I at 1.85 Å. O7, O10 and O12 have 1 I at 1.89 to 2.08 Å and 2 Bi at 2.27 to 2.40 Å. O8 has 1 I at 1.87 Å and 2 Bi at 2.62 and 2.71 Å. The shortest Bi–Bi distance is 3.77 Å.", "Formation energy: −0.733 eV per atom, from rhombohedral Bi (space group R-3m), solid I₂ (space group Cmce) and O₂ molecules.", "Magnetism: no moments survive from a start with parallel spins.", "Band gap (optB88-vdW): 2.87 eV, direct, at Γ. Spin–orbit coupling, which is left out, may narrow this gap. In our tests on 266 insulators with bismuth, pooled over methods from PBE and r²SCAN to hybrids and G₀W₀, it took 0.45 eV off the gap in the median, and up to 1.7."]}, "run_times": {"this_calculation": ["The learned potential PET-MAD, first guess at the structure, which DFT may not use (76 atoms): 23 s on 4 vCPUs (AMD EPYC).", "VASP, optB88-vdW single point (76 atoms, 6 k-points, spin-polarised, light settings): 13 min on 32 vCPUs (AMD EPYC).", "The learned potential PET-OMat, finite-difference Hessian to precondition DFT's relaxation, 2 runs (76 atoms): 43 to 46 s each on 4 vCPUs (AMD EPYC).", "VASP, optB88-vdW relaxation, 2 runs (76 atoms): 43 min (6 k-points, 5 steps) and 62 min (20 k-points, 3 steps) on 32 vCPUs.", "VASP, optB88-vdW single point with band energies (76 atoms, 8 k-points, bands at 36 k-points): 96 min on 32 vCPUs (AMD EPYC).", "Together these used 115 vCPU-hours."]}}